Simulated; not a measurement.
{"material": "HfSi₂ on AlGaN₂(0001)", "family": "contacts to nitride semiconductors", "design": {"semiconductor": "AlGaN2", "face": "(0001)", "contact": "HfSi2"}, "name": "HfSi₂ on AlGaN₂(0001)", "semiconductor": "AlGaN2", "semiconductor_face": "(0001)", "contact": "HfSi2", "contact_structure": "C49", "contact_space_group": "Cmcm", "spin": "none, so any magnetic order is left out", "terminating_element": null, "segregated_element": null, "method": "Periodic cells of alternating semiconductor and contact, each with two interfaces and its own orientation of the contact, which takes the strain. The learned potential PET-MAD chose each cell's endings and arrangement. Our DFT code then relaxed all but the semiconductor's middle in r²SCAN (PAW, 480 eV). A barrier joins r²SCAN's Fermi level to the bulk's HSE06 band edges through the electrostatic potential in that middle, with spin–orbit coupling in the valence edge. It is the named face's, and the interface energy is the mean of that face's and the opposite one's. The interface energy is against the bulk semiconductor and the strained contact, whose strain energy is the learned potential's, at the chemical potentials given, which are in the middle of any range that is left free, and against the pure element for any added atoms. That with no reservoir has each cell at the potentials that favour it least, of those that the two crystals allow with the difference between the two mixed elements held as given. A relaxation has settled once its forces are under 0.12 eV/Å and the next step promises under 0.03 eV, or once they are under 0.35 eV/Å and two steps have gained under 0.03 eV.", "check_against_measurements": {"summary": "This method failed its comparison with measurements on such contacts. Against published electron barriers of 13 contacts on GaN and AlN, it was 1.16 eV off (root mean square), though studies of n-type and p-type layers differ by more than that among themselves. Within one study, the difference between two contacts was 1.00 eV off, which is worse than the 0.42 eV of predicting none. AlGaN₂, BN, most compounds and interface energies are unchecked. That comparison came before the search was made to favour stoichiometric faces, and a rerun of most of its cases was still worse than predicting none. The calculated gaps of GaN and AlN are 3.15 and 5.61 eV, against a measured 3.43 (Liu et al., MRS Proceedings) and 6.02 (Physical Review B 82, 075208, 2010). So these values are this method's, and aren't known to be a real contact's.", "properties": {}}, "notes": ["with one cell, the barrier is that of the arrangement found, and another search could give a different one", "across this face the ordered alloy is a stack of pure planes, and each face is tried with only three of its four endings, so which parent compound's layer the contact meets, and a surplus of up to a plane, needn't be a preference", "on this polar face the barrier is rough, as the potential's slope in the semiconductor's middle is followed in a straight line to the face", "every interface is clean and at 0 K; the search lets the outer 3 to 4 Å of each crystal mix, which for a reactive metal can take up most or all of the contact, as that may be only 11 Å thick", "the search is short and can miss the lowest arrangement, and the barriers have no image lowering or band bending", "the k-mesh is shifted to leave out the zone's centre, so states at a band's very edge aren't sampled; a negative barrier means that the Fermi level lies in the band, and its size is rough", "VASP supplied the band edges' small steps from the k-mesh to the true extrema, and the spin–orbit shift", "the two mixed elements' chemical potentials differ as the energies of formation of AlN and GaN do, or as nearly as the contact allows", "in choosing the cells, any more or less N than a stoichiometric face has was priced at whichever end of the semiconductor's range of chemical potentials favours it least", "AlGaN₂ is an ordered crystal, which stands for the alloy with equal parts", "the search could add or remove outer atoms, so the element that meets the contact needn't be the one that usually ends this face"], "caution": "Some of these results are doubtful; see the notes after them.", "electron_barrier_eV": 0.52, "hole_barrier_eV": 3.67, "hse06_band_gap_eV": 4.18, "interface_energy_J_per_m2": 1.12, "interface_energy_with_no_reservoir_J_per_m2": 2.15, "values_are": "means over the cells", "cells_without_a_result": 0, "barrier_standard_error_eV": 0.27, "barrier_standard_error_is": "from the 0.27 eV by which such a contact's cells usually scatter", "chemical_potentials_against_the_elements_eV": {"Al": -2.6, "Ga": -0.65, "N": -0.65, "Hf": -0.84, "Si": -0.42}, "cells": [{"contact_face": "(010)", "contact_strains_percent": [5.6, 1.6], "area_angstrom2": 42.8, "formula": "Al21Ga25Hf18N50Si29", "electron_barrier_eV": 0.52, "hole_barrier_eV": 3.67, "interface_energy_J_per_m2": 1.12, "rough_electron_barrier_at_the_opposite_face_eV": 2.0, "depth_of_the_deepest_atom_whose_bonding_differs_from_the_bulks_angstrom": 5.1, "k_mesh": [6, 4, 1], "largest_force_eV_per_angstrom": 0.046, "relaxation_settled": true, "thickest_mixed_layer_angstrom": 0.6, "contact_atoms": 47, "contact_atoms_over_3.6_angstrom_from_the_semiconductors": 33, "structure_from_the_learned_potential": {"lattice_angstrom": [[0.0, 5.448, 0.0], [-7.864, -2.724, 0.0], [-3.269, 0.925, 43.862]], "species": ["Hf", "Hf", "Hf", "Si", "Si", "Si", "Si", "Si", "Hf", "Hf", "Hf", "Si", "N", "N", "N", "N", "N", "Ga", "Ga", "Ga", "Ga", "Ga", "N", "N", "N", "N", "N", "Al", "Al", "Al", "Al", "Al", "N", "N", "N", "N", "N", "Ga", "Ga", "Ga", "Ga", "Ga", "N", "N", "N", "N", "N", "Al", "Al", "Al", "Al", "Al", "N", "N", "N", "N", "N", "Ga", "Ga", "Ga", "Ga", "Ga", "N", "N", "N", "N", "N", "Al", "Al", "Al", "Al", "Al", "N", "N", "N", "N", "N", "Ga", "Ga", "Ga", "Ga", "Ga", "Al", "Al", "N", "N", "N", "N", "N", "Al", "Al", "Al", "Ga", "N", "Ga", "N", "N", "N", "Ga", "N", "Ga", "Ga", "Si", "Al", "N", "N", "N", "N", "N", "Hf", "Hf", "Hf", "Si", "Si", "Si", "Si", "Hf", "Hf", "Hf", "Si", "Si", "Si", "Si", "Si", "Si", "Hf", "Hf", "Hf", "Si", "Si", "Si", "Si", "Si", "Si", "Hf", "Hf", "Hf", "Si", "Si", "Si", "Si", "Si", "Si"], "cartesian_positions_angstrom": [[-0.798, 4.054, -15.629], [-6.038, -1.326, -15.623], [-3.417, 1.278, -15.616], [-0.794, 1.328, -14.964], [-5.94, 1.43, -14.71], [-3.523, 3.969, -14.679], [-7.332, -0.046, -13.45], [-2.11, -0.016, -13.444], [-7.403, 2.691, -12.711], [-2.041, 2.666, -12.705], [-4.722, 0.059, -12.407], [-4.721, 2.769, -12.136], [-7.83, 2.703, -10.636], [-1.608, 2.704, -10.633], [-6.159, -0.003, -10.565], [-3.278, -0.005, -10.563], [-4.717, 2.733, -10.324], [-7.809, -0.88, -9.995], [-1.63, 4.567, -9.992], [-6.305, 1.768, -9.812], [-3.133, 1.766, -9.808], [-4.719, -0.913, -9.662], [0.008, 1.824, -7.996], [-1.581, 4.548, -7.994], [-6.303, 1.808, -7.876], [-3.133, 1.807, -7.874], [-4.718, -0.913, -7.774], [-1.555, 2.737, -7.36], [-0.017, 0.012, -7.36], [-6.316, -0.004, -7.288], [-3.121, -0.004, -7.286], [-4.718, 2.7, -7.276], [-6.306, -0.001, -5.414], [-3.133, -0.001, -5.413], [-4.72, 2.712, -5.405], [-0.01, 0.008, -5.462], [-1.566, 2.732, -5.462], [-7.874, -0.91, -4.756], [-4.719, -0.907, -4.756], [-6.304, 1.819, -4.756], [-1.564, 4.538, -4.756], [-3.134, 1.819, -4.756], [-7.864, -0.908, -2.798], [-4.718, -0.908, -2.798], [-6.291, 1.816, -2.798], [-1.573, 4.54, -2.798], [-3.145, 1.816, -2.798], [-6.291, 0.0, -2.226], [-3.145, 0.0, -2.226], [-4.718, 2.724, -2.226], [0.0, 0.0, -2.226], [-1.573, 2.724, -2.226], [-6.291, 0.0, -0.334], [-3.145, 0.0, -0.334], [-4.718, 2.724, -0.334], [0.0, 0.0, -0.334], [-1.573, 2.724, -0.334], [-7.864, -0.908, 0.334], [-4.718, -0.908, 0.334], [-6.291, 1.816, 0.334], [-1.573, 4.54, 0.334], [-3.145, 1.816, 0.334], [-7.864, -0.908, 2.3], [-4.718, -0.908, 2.3], [-6.291, 1.816, 2.3], [-1.573, 4.54, 2.3], [-3.145, 1.816, 2.3], [-6.291, 0.0, 2.872], [-3.145, 0.0, 2.872], [-4.718, 2.724, 2.872], [0.0, 0.0, 2.872], [-1.573, 2.724, 2.872], [-6.304, -0.012, 4.806], [-3.205, 0.023, 4.77], [-4.711, 2.711, 4.803], [0.063, 0.028, 4.763], [-1.578, 2.735, 4.789], [-7.885, -0.884, 5.45], [-4.753, -0.941, 5.435], [-6.26, 1.785, 5.44], [-1.572, 4.586, 5.409], [-3.134, 1.837, 5.45], [-3.02, -0.193, 7.583], [-8.031, 2.522, 7.551], [-3.149, 1.692, 7.495], [-4.698, -1.039, 7.5], [-7.89, -1.033, 7.498], [-1.588, 4.403, 8.429], [-6.333, 1.69, 7.507], [-6.292, -0.151, 8.097], [-1.592, 2.486, 8.231], [-4.738, 2.576, 8.115], [-1.622, 4.328, 10.292], [-1.612, 2.374, 10.147], [-6.194, 1.517, 10.836], [-6.299, -0.238, 10.064], [-4.721, 2.497, 10.094], [-0.022, 5.164, 10.891], [-0.014, 1.687, 10.839], [-3.171, -0.27, 10.926], [-3.169, 1.66, 10.935], [-4.83, -1.198, 10.899], [-7.843, 2.508, 12.663], [-3.133, -0.262, 12.835], [-7.867, -1.19, 12.803], [-3.164, 1.626, 12.946], [-4.78, -1.159, 12.977], [-6.362, 1.613, 12.911], [-1.425, 4.47, 13.296], [-6.338, -0.254, 13.996], [-4.68, 2.467, 14.082], [-1.549, 2.279, 14.188], [-1.423, -0.523, 15.071], [-7.754, -1.75, 15.958], [-2.978, 3.507, 16.081], [-5.366, 0.934, 16.216], [-2.746, 0.901, 17.012], [-0.151, 3.574, 17.03], [-5.391, -1.779, 17.094], [-4.054, -0.434, 19.1], [-1.452, 2.238, 19.089], [-6.697, 2.234, 19.088], [-6.7, -0.448, 19.112], [-4.061, 2.257, 19.095], [-1.443, -0.468, 19.079], [-5.377, 0.905, 21.187], [-2.753, 3.62, 21.18], [-0.143, 0.889, 21.186], [-5.379, -1.825, 21.869], [-2.759, 0.896, 21.875], [-0.136, 3.616, 21.869], [-4.068, -0.466, 23.406], [-1.45, 2.265, 23.405], [-6.689, 2.256, 23.404], [-4.07, 2.259, 24.111], [-1.445, -0.456, 24.102], [-6.691, -0.47, 24.1], [-2.75, 3.629, 26.17], [-0.134, 0.897, 26.184], [-5.383, 0.883, 26.174], [-5.385, -1.827, 26.192], [-2.748, 0.904, 26.191], [-0.131, 3.627, 26.181]]}, "structure_relaxed_in_r2scan": {"lattice_angstrom": [[0.0, 5.448, 0.0], [-7.864, -2.724, 0.0], [-3.28, 0.878, 44.003]], "species": ["Hf", "Hf", "Hf", "Si", "Si", "Si", "Si", "Si", "Hf", "Hf", "Hf", "Si", "N", "N", "N", "N", "N", "Ga", "Ga", "Ga", "Ga", "Ga", "N", "N", "N", "N", "N", "Al", "Al", "Al", "Al", "Al", "N", "N", "N", "N", "N", "Ga", "Ga", "Ga", "Ga", "Ga", "N", "N", "N", "N", "N", "Al", "Al", "Al", "Al", "Al", "N", "N", "N", "N", "N", "Ga", "Ga", "Ga", "Ga", "Ga", "N", "N", "N", "N", "N", "Al", "Al", "Al", "Al", "Al", "N", "N", "N", "N", "N", "Ga", "Ga", "Ga", "Ga", "Ga", "Al", "Al", "N", "N", "N", "N", "N", "Al", "Al", "Al", "Ga", "N", "Ga", "N", "N", "N", "Ga", "N", "Ga", "Ga", "Si", "Al", "N", "N", "N", "N", "N", "Hf", "Hf", "Hf", "Si", "Si", "Si", "Si", "Hf", "Hf", "Hf", "Si", "Si", "Si", "Si", "Si", "Si", "Hf", "Hf", "Hf", "Si", "Si", "Si", "Si", "Si", "Si", "Hf", "Hf", "Hf", "Si", "Si", "Si", "Si", "Si", "Si"], "cartesian_positions_angstrom": [[-0.791, 4.079, -15.635], [-6.036, -1.32, -15.634], [-3.409, 1.313, -15.632], [-0.79, 1.353, -14.967], [-5.949, 1.429, -14.734], [-3.501, 4.014, -14.718], [-7.33, -0.018, -13.461], [-2.112, 0.0, -13.455], [-7.391, 2.733, -12.715], [-2.048, 2.681, -12.712], [-4.725, 0.036, -12.49], [-4.721, 2.769, -12.084], [-7.83, 2.705, -10.618], [-1.606, 2.707, -10.618], [-6.17, -0.001, -10.538], [-3.268, -0.003, -10.539], [-4.718, 2.729, -10.265], [-7.809, -0.878, -10.0], [-1.629, 4.57, -10.002], [-6.309, 1.763, -9.81], [-3.129, 1.762, -9.811], [-4.719, -0.904, -9.677], [0.006, 1.822, -7.97], [-1.578, 4.546, -7.97], [-6.308, 1.807, -7.852], [-3.128, 1.807, -7.853], [-4.718, -0.907, -7.761], [-1.555, 2.736, -7.359], [-0.018, 0.012, -7.359], [-6.314, -0.005, -7.294], [-3.122, -0.005, -7.295], [-4.718, 2.704, -7.292], [-6.303, -0.002, -5.402], [-3.133, -0.002, -5.403], [-4.718, 2.712, -5.399], [-0.008, 0.008, -5.445], [-1.565, 2.732, -5.445], [-7.873, -0.91, -4.763], [-4.718, -0.909, -4.768], [-6.302, 1.818, -4.767], [-1.564, 4.538, -4.763], [-3.134, 1.818, -4.767], [-7.864, -0.908, -2.798], [-4.718, -0.908, -2.798], [-6.291, 1.816, -2.798], [-1.573, 4.54, -2.798], [-3.145, 1.816, -2.798], [-6.291, 0.0, -2.226], [-3.145, 0.0, -2.226], [-4.718, 2.724, -2.226], [0.0, 0.0, -2.226], [-1.573, 2.724, -2.226], [-6.291, 0.0, -0.334], [-3.145, 0.0, -0.334], [-4.718, 2.724, -0.334], [0.0, 0.0, -0.334], [-1.573, 2.724, -0.334], [-7.864, -0.908, 0.334], [-4.718, -0.908, 0.334], [-6.291, 1.816, 0.334], [-1.573, 4.54, 0.334], [-3.145, 1.816, 0.334], [-7.864, -0.908, 2.3], [-4.718, -0.908, 2.3], [-6.291, 1.816, 2.3], [-1.573, 4.54, 2.3], [-3.145, 1.816, 2.3], [-6.291, 0.0, 2.872], [-3.145, 0.0, 2.872], [-4.718, 2.724, 2.872], [0.0, 0.0, 2.872], [-1.573, 2.724, 2.872], [-6.299, -0.012, 4.801], [-3.213, 0.027, 4.745], [-4.71, 2.711, 4.797], [0.07, 0.03, 4.744], [-1.574, 2.736, 4.776], [-7.883, -0.892, 5.452], [-4.742, -0.939, 5.441], [-6.265, 1.789, 5.443], [-1.572, 4.601, 5.449], [-3.13, 1.831, 5.451], [-2.984, -0.191, 7.587], [-8.036, 2.53, 7.576], [-3.142, 1.704, 7.485], [-4.68, -1.038, 7.49], [-7.88, -1.018, 7.492], [-1.576, 4.425, 8.456], [-6.328, 1.693, 7.496], [-6.276, -0.15, 8.113], [-1.587, 2.508, 8.245], [-4.729, 2.576, 8.135], [-1.613, 4.308, 10.322], [-1.608, 2.35, 10.141], [-6.182, 1.491, 10.872], [-6.282, -0.254, 10.055], [-4.713, 2.473, 10.095], [-0.008, 5.148, 10.902], [-0.005, 1.673, 10.835], [-3.164, -0.3, 10.952], [-3.154, 1.632, 10.962], [-4.824, -1.226, 10.932], [-7.814, 2.517, 12.677], [-3.131, -0.288, 12.873], [-7.847, -1.171, 12.769], [-3.14, 1.602, 12.941], [-4.783, -1.198, 12.956], [-6.347, 1.597, 12.908], [-1.395, 4.493, 13.326], [-6.302, -0.298, 14.018], [-4.663, 2.422, 14.108], [-1.536, 2.265, 14.184], [-1.413, -0.561, 15.109], [-7.766, -1.772, 15.964], [-2.99, 3.501, 16.056], [-5.373, 0.902, 16.217], [-2.752, 0.873, 17.044], [-0.144, 3.547, 17.054], [-5.394, -1.809, 17.129], [-4.062, -0.45, 19.135], [-1.451, 2.217, 19.108], [-6.7, 2.214, 19.127], [-6.696, -0.485, 19.146], [-4.066, 2.224, 19.128], [-1.447, -0.491, 19.103], [-5.385, 0.877, 21.24], [-2.758, 3.597, 21.223], [-0.144, 0.87, 21.234], [-5.382, -1.85, 21.935], [-2.761, 0.874, 21.947], [-0.143, 3.596, 21.949], [-4.072, -0.491, 23.479], [-1.454, 2.236, 23.49], [-6.69, 2.236, 23.484], [-4.073, 2.238, 24.23], [-1.448, -0.488, 24.22], [-6.694, -0.491, 24.22], [-2.753, 3.6, 26.293], [-0.14, 0.872, 26.3], [-5.39, 0.873, 26.293], [-5.389, -1.838, 26.317], [-2.755, 0.86, 26.316], [-0.139, 3.602, 26.318]]}}], "notes_on_the_results": {"notes": ["in cell 1 one or more of the contact's atoms have at least four N neighbours, as in their nitride, which the mixed layer's thickness can miss; the barrier is that of this reacted interface", "in cell 1 the two interfaces together hold much more N than the semiconductor's formula gives, as the search could add and remove atoms; a real contact with less N to draw on could have another barrier", "the search could add or remove atoms at the chemical potentials given, as if from a reservoir, and the interface energy includes what that gained; had the two crystals been their only source, with pure elements left over or the alloy's proportions shifted, the same cells would give 2.15 J/m², or less if those elements reacted in turn"]}, "run_times": ["structure search with the learned potential PET-MAD (143 atoms): 649 s on 16 vCPUs (AMD EPYC).", "r²SCAN relaxation in our DFT code (143 atoms): 333 s on 16 vCPUs (AMD EPYC).", "r²SCAN single point in our DFT code (143 atoms): 1,748 s on 16 vCPUs (Intel Xeon)."]}